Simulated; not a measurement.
{"material": "amorphous Ti₀.₉Zr₀.₁O₂ on Si", "family": "amorphous insulators on silicon, germanium and other cubic channels", "design": {"channel": "Si", "host": "Ti", "guest": "Zr", "share": 0.1, "nitrogen": 0}, "what": "one cell of amorphous Ti₀.₉Zr₀.₁O₂", "formula": "Ti31Zr3O68", "method": "Quenched from the melt with the learned potential PET-MAD, which also gave the vibrations, and relaxed with its cell in r²SCAN (our DFT code). The gap with vibrations is from one snapshot, so its difference from the gap at rest is noisy. A gap is at Γ. It passes over one filled level for every 20 anions, and up to as many empty ones that are spread over fewer than ten atoms. The number of empty levels that are passed over is 0 in r²SCAN, 0 in HSE06, and in dielectric-dependent PBE0 0 at rest and 1 in the snapshot. So those four gaps may not all end on the same level. With no empty level passed over in each, and the same filled ones, the gaps would be 3.16, 4.35, 4.75 and 4.37 eV. Our DFT code is version 0.2.0, and VASP is version 6.6.1, in our patched build r10. PET-MAD gives forces in two ways, as the gradient of its energy and by a quicker direct prediction, which needn't agree with it. This cell was quenched with the gradient, and the glasses in the method's own check against measurements with the direct forces. The optical permittivity is from r²SCAN in VASP.", "check_against_measurements": {"summary": "This method failed its check, against internal photoemission from one group on 12 channels and photoemission from seven groups on silicon. Between channels, a change in the insulator's conduction edge over the channel's valence edge was 0.68 eV off (root mean square), where 0.5 was allowed and predicting no change gives 0.70. A change of insulator was 0.69 eV off for electrons, against 0.64, and 0.87 for holes, against 0.92. Without silica, both were about twice as far off as predicting no change. Against internal photoemission, the conduction edges of insulators other than silica lay 0.5 eV too low on silicon, on average, and 0.5 eV too high on germanium. Barriers for holes were 0.7 eV too high on average, and Al₂O₃'s and HfO₂'s on silicon 0.9 to 2.3 eV too high. Nine of the alloy channels weren't compared, SiGe among them. The channel's gap, which the barrier for electrons subtracts, is unchecked, as are the density, the permittivity and the bonds.", "properties": {}}, "caveats": ["By our own rule, a cell is partly crystallised if its cations' strongest Bragg peak is over half a perfect crystal's. Glassy ones have 0.15 to 0.4 of it, and some lie between.", "The hybrid's gaps of these glasses can miss those of real films by about 2 eV either way. Silica's is 9.9 eV against a measured 8.9 (Afanas'ev and Stesmans, 2000)."], "quench_ps": 14.4, "partly_crystallised": false, "density_g_cm3": 3.606, "optical_permittivity_zz": 4.727, "gap_ev": {"r2scan": 3.163, "hse06": 4.353, "dielectric_dependent_pbe0": 4.755, "dielectric_dependent_pbe0_with_vibrations": 4.604}, "cations": {"Ti": {"anions_around": 5.581, "median_bond_angstrom": 1.936}, "Zr": {"anions_around": 6.333, "median_bond_angstrom": 2.117}}, "largest_force_left_ev_angstrom": 0.028, "structure_from_learned_potential": {"lattice_angstrom": [[10.966, 0.0, 0.0], [0.0, 10.966, 0.0], [0.0, 0.0, 10.966]], "sites_fractional": [["Ti", 0.1299, 0.9114, 0.5252], ["O", 0.1864, 0.8895, 0.8202], ["Ti", 0.7674, 0.2671, 0.1348], ["O", 0.3458, 0.6288, 0.5623], ["Ti", 0.7229, 0.0541, 0.7689], ["O", 0.0908, 0.2063, 0.7207], ["O", 0.291, 0.9151, 0.5877], ["Ti", 0.2292, 0.6111, 0.7003], ["O", 0.409, 0.5689, 0.9821], ["O", 0.2066, 0.7139, 0.1507], ["O", 0.8542, 0.6614, 0.7252], ["Ti", 0.3579, 0.407, 0.9491], ["O", 0.9089, 0.7523, 0.9449], ["O", 0.1316, 0.2685, 0.1538], ["O", 0.5782, 0.2446, 0.5997], ["Ti", 0.838, 0.4806, 0.3481], ["Ti", 0.3449, 0.9105, 0.7734], ["Ti", 0.9565, 0.668, 0.5919], ["Ti", 0.1914, 0.3449, 0.7299], ["Ti", 0.4791, 0.7057, 0.9075], ["O", 0.8269, 0.1888, 0.7421], ["O", 0.9355, 0.5246, 0.4968], ["O", 0.1639, 0.5758, 0.3969], ["O", 0.431, 0.4759, 0.2475], ["O", 0.8606, 0.7684, 0.507], ["O", 0.0732, 0.2605, 0.4702], ["O", 0.3175, 0.2854, 0.6374], ["O", 0.0351, 0.5444, 0.0215], ["O", 0.4189, 0.8686, 0.9261], ["Ti", 0.8498, 0.7951, 0.2952], ["O", 0.5143, 0.8321, 0.4909], ["Zr", 0.8378, 0.3462, 0.8594], ["Ti", 0.7654, 0.8405, 0.9882], ["Ti", 0.2168, 0.0857, 0.0998], ["O", 0.0154, 0.8188, 0.3029], ["O", 0.3083, 0.0726, 0.7843], ["O", 0.8253, 0.8423, 0.1434], ["Ti", 0.331, 0.5488, 0.4099], ["Ti", 0.9585, 0.6138, 0.8862], ["O", 0.3405, 0.7159, 0.7739], ["Ti", 0.1581, 0.858, 0.2301], ["O", 0.428, 0.0861, 0.0539], ["O", 0.5833, 0.1, 0.8438], ["Ti", 0.3429, 0.6273, 0.1509], ["O", 0.0949, 0.0316, 0.2043], ["O", 0.832, 0.2458, 0.5083], ["O", 0.8607, 0.1739, 0.2339], ["O", 0.4704, 0.9716, 0.2663], ["Ti", 0.6974, 0.8413, 0.5246], ["Ti", 0.4862, 0.7138, 0.6381], ["O", 0.254, 0.3784, 0.3685], ["O", 0.7286, 0.9727, 0.622], ["O", 0.8228, 0.6268, 0.2873], ["O", 0.2837, 0.4869, 0.7918], ["O", 0.7177, 0.3977, 0.231], ["Ti", 0.0886, 0.4384, 0.4433], ["O", 0.6221, 0.1752, 0.14], ["O", 0.0498, 0.9897, 0.659], ["O", 0.2123, 0.3197, 0.9137], ["Ti", 0.5403, 0.2054, 0.966], ["Ti", 0.3956, 0.9388, 0.4402], ["O", 0.7222, 0.8797, 0.3684], ["O", 0.3089, 0.1673, 0.2399], ["O", 0.6539, 0.6881, 0.6091], ["O", 0.6952, 0.4481, 0.4498], ["O", 0.6222, 0.9196, 0.0546], ["O", 0.1437, 0.459, 0.6115], ["O", 0.6562, 0.7211, 0.9083], ["Ti", 0.4324, 0.2601, 0.5245], ["O", 0.3728, 0.6742, 0.3151], ["Ti", 0.146, 0.0491, 0.8069], ["Ti", 0.7036, 0.6001, 0.7749], ["O", 0.272, 0.9311, 0.1139], ["Ti", 0.4679, 0.9076, 0.0878], ["O", 0.0749, 0.6434, 0.7569], ["Ti", 0.4747, 0.1308, 0.2216], ["O", 0.4171, 0.3106, 0.0848], ["O", 0.5206, 0.2536, 0.3427], ["O", 0.9766, 0.3951, 0.3074], ["Ti", 0.5597, 0.4102, 0.3323], ["O", 0.4628, 0.4325, 0.4746], ["O", 0.7987, 0.9655, 0.882], ["Ti", 0.7147, 0.3337, 0.5756], ["O", 0.2414, 0.4659, 0.1005], ["O", 0.9135, 0.3176, 0.036], ["O", 0.5071, 0.8527, 0.7195], ["O", 0.012, 0.4039, 0.8403], ["O", 0.4106, 0.0959, 0.4766], ["O", 0.7364, 0.4301, 0.7115], ["O", 0.2384, 0.8996, 0.3718], ["Ti", 0.2899, 0.3421, 0.2068], ["O", 0.4664, 0.7367, 0.1001], ["O", 0.8014, 0.5273, 0.903], ["Ti", 0.0747, 0.3877, 0.0115], ["O", 0.4733, 0.3227, 0.8676], ["O", 0.6988, 0.2818, 0.9668], ["O", 0.0244, 0.041, 0.439], ["Zr", 0.0261, 0.1822, 0.2982], ["O", 0.0999, 0.7553, 0.5576], ["O", 0.5317, 0.5971, 0.7704], ["Zr", 0.9759, 0.1503, 0.5848], ["O", 0.1213, 0.0923, 0.9643]]}, "structure_after_r2scan": {"lattice_angstrom": [[10.737, 0.323, 0.331], [0.323, 11.038, 0.077], [0.331, 0.077, 11.076]], "sites_fractional": [["Ti", 0.1301, 0.9093, 0.5528], ["O", 0.1878, 0.9059, 0.8361], ["Ti", 0.7614, 0.2551, 0.1365], ["O", 0.3544, 0.6395, 0.5628], ["Ti", 0.7189, 0.0536, 0.7675], ["O", 0.0877, 0.2139, 0.7263], ["O", 0.2908, 0.9241, 0.5949], ["Ti", 0.2307, 0.6274, 0.716], ["O", 0.4117, 0.5688, 0.9683], ["O", 0.2228, 0.7226, 0.1657], ["O", 0.8944, 0.6308, 0.7161], ["Ti", 0.3526, 0.4169, 0.9236], ["O", 0.8942, 0.7241, 0.9499], ["O", 0.1301, 0.2739, 0.156], ["O", 0.571, 0.2571, 0.6065], ["Ti", 0.8239, 0.4899, 0.3369], ["Ti", 0.3514, 0.9161, 0.7819], ["Ti", 0.9788, 0.6561, 0.5672], ["Ti", 0.1777, 0.3606, 0.7229], ["Ti", 0.4868, 0.7053, 0.9023], ["O", 0.8216, 0.1847, 0.7417], ["O", 0.9099, 0.5205, 0.4825], ["O", 0.1265, 0.6016, 0.4338], ["O", 0.4488, 0.4286, 0.2019], ["O", 0.8841, 0.7765, 0.508], ["O", 0.0721, 0.2725, 0.4793], ["O", 0.3004, 0.2806, 0.6196], ["O", 0.0043, 0.506, 0.0407], ["O", 0.4245, 0.8684, 0.9263], ["Ti", 0.8516, 0.8049, 0.272], ["O", 0.524, 0.8223, 0.4851], ["Zr", 0.8173, 0.3423, 0.8547], ["Ti", 0.7674, 0.8408, 0.9772], ["Ti", 0.2427, 0.1075, 0.1024], ["O", 0.0131, 0.8379, 0.2863], ["O", 0.3143, 0.0796, 0.7847], ["O", 0.8322, 0.8627, 0.127], ["Ti", 0.3029, 0.5575, 0.4312], ["Ti", 0.9612, 0.585, 0.8952], ["O", 0.3501, 0.7229, 0.7736], ["Ti", 0.1685, 0.8738, 0.239], ["O", 0.4313, 0.0755, 0.0747], ["O", 0.5759, 0.0964, 0.8539], ["Ti", 0.3499, 0.6172, 0.1421], ["O", 0.1234, 0.0536, 0.2286], ["O", 0.8309, 0.2479, 0.504], ["O", 0.8594, 0.1674, 0.237], ["O", 0.4601, 0.947, 0.2711], ["Ti", 0.7128, 0.8462, 0.5253], ["Ti", 0.4953, 0.7155, 0.6347], ["O", 0.227, 0.4162, 0.3446], ["O", 0.7276, 0.9775, 0.6199], ["O", 0.8199, 0.638, 0.2767], ["O", 0.3056, 0.479, 0.7624], ["O", 0.7212, 0.3959, 0.2238], ["Ti", 0.0687, 0.4373, 0.4333], ["O", 0.6072, 0.1748, 0.1482], ["O", 0.0492, 0.9992, 0.6776], ["O", 0.1993, 0.3401, 0.8958], ["Ti", 0.5286, 0.2027, 0.9778], ["Ti", 0.3983, 0.927, 0.4408], ["O", 0.7333, 0.8905, 0.3685], ["O", 0.3271, 0.1872, 0.2561], ["O", 0.6766, 0.6958, 0.6075], ["O", 0.6753, 0.4576, 0.4394], ["O", 0.62, 0.9128, 0.0531], ["O", 0.122, 0.483, 0.621], ["O", 0.6611, 0.7314, 0.8875], ["Ti", 0.4347, 0.2531, 0.5209], ["O", 0.3839, 0.6266, 0.3111], ["Ti", 0.1493, 0.0669, 0.8203], ["Ti", 0.7205, 0.6045, 0.7644], ["O", 0.2707, 0.9373, 0.1084], ["Ti", 0.4624, 0.8985, 0.0939], ["O", 0.1147, 0.6311, 0.8358], ["Ti", 0.4808, 0.116, 0.2589], ["O", 0.3599, 0.2769, 0.0431], ["O", 0.5514, 0.2431, 0.3581], ["O", 0.9704, 0.3917, 0.3044], ["Ti", 0.553, 0.4005, 0.3214], ["O", 0.4299, 0.4185, 0.4553], ["O", 0.8066, 0.959, 0.8673], ["Ti", 0.7068, 0.3448, 0.5654], ["O", 0.2469, 0.4823, 0.0906], ["O", 0.9035, 0.2837, 0.0219], ["O", 0.5106, 0.8572, 0.7073], ["O", 0.9919, 0.4047, 0.8363], ["O", 0.429, 0.0866, 0.4544], ["O", 0.7429, 0.43, 0.6982], ["O", 0.2372, 0.8805, 0.3888], ["Ti", 0.2852, 0.356, 0.1903], ["O", 0.4748, 0.7248, 0.0915], ["O", 0.7804, 0.5196, 0.8991], ["Ti", 0.0572, 0.3561, 0.009], ["O", 0.4907, 0.3333, 0.871], ["O", 0.6887, 0.2733, 0.9752], ["O", 0.0294, 0.0469, 0.4572], ["Zr", 0.0174, 0.1845, 0.3136], ["O", 0.1131, 0.7521, 0.6127], ["O", 0.5457, 0.5992, 0.7616], ["Zr", 0.9749, 0.1578, 0.5991], ["O", 0.1381, 0.1181, 0.9773]]}, "run_times": ["r²SCAN and HSE06 on the channel's crystal in our DFT code (8 atoms): 26 s on 16 vCPUs (Intel Xeon).", "melt and quench of the insulator on the channel with PET-MAD, 10 runs (221 atoms): 672 to 1,486 s each on 16 vCPUs (AMD EPYC, Intel Xeon).", "r²SCAN relaxation of the stack in our DFT code, 10 runs (221 atoms): 139 to 474 s each on 16 vCPUs (AMD EPYC, Intel Xeon).", "melt, quench and vibrations of the glass with PET-MAD, on its energy's gradient, 6 runs (102 atoms): 3,658 to 3,861 s each on 4 vCPUs (AMD EPYC).", "r²SCAN relaxation of the glass in our DFT code, 6 runs (102 atoms): 208 to 464 s each on 16 vCPUs (AMD EPYC, Intel Xeon).", "levels of the glass in our DFT code, once with HSE06 and twice with dielectric-dependent PBE0, 6 runs (102 atoms): 257 to 1,268 s each on 16 vCPUs (AMD EPYC, Intel Xeon)."]}